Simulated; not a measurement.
{"formula": "CrPa4O10", "space_group": "P-1", "property": "Bader charges", "method": {"name": "r²SCAN, with Bader's analysis of the density", "program": "our DFT code", "known_error": "In our tests on over 100 crystals, our DFT code's and VASP's mean charges of an element differed by 0.01 e in the median, and by about 0.3 e at most, in perchlorates, where our DFT code's match a calculation with all the electrons."}, "notes": ["A Bader charge is not an oxidation state: in a salt it's usually smaller, and in an alloy it also counts how the atoms share the space.", "Our own script averages the atoms' charges, and gives any maximum of the density on a bond between two like atoms of a non-metal or metalloid to those atoms.", "Electrons between the atoms, as in an electride, count as an atom's unless the density has a maximum there.", "The values leave out spin–orbit coupling.", "The remaining notes are on the crystal's structure and ground state.", "Few compounds of Pa have been made, so a missing competing phase is likelier than usual.", "A partly filled 5f shell has several states in r²SCAN, and a calculation can end in one that is up to 0.1 eV per atom above the lowest, with another gap and another ranking of the magnetic orders. An order of the 5f electrons can distort a crystal far more here than it really does: in our tests it strained a cubic one by 3.5%.", "Without a U, r²SCAN can turn an insulating oxide or halide with moments into a metal.", "r²SCAN can give a metal moments that are too large, or that the real one lacks, and can choose the wrong order."], "caution": "The crystal's structure or ground state is in some doubt; see the notes after the results.", "structure": {"cell": {"a": 5.394, "b": 6.486, "c": 6.56, "alpha": 81.84, "beta": 66.62, "gamma": 68.4}, "sites": [["Cr", "1a", 0, 0, 0], ["Pa", "2i", 0.1954, 0.3967, 0.1923], ["Pa", "2i", 0.3971, 0.8056, 0.4], ["O", "2i", 0.0328, 0.084, 0.2933], ["O", "2i", 0.1288, 0.2897, 0.8998], ["O", "2i", 0.2427, 0.5069, 0.5093], ["O", "2i", 0.3884, 0.6785, 0.109], ["O", "2i", 0.4981, 0.1167, 0.3185]], "relaxed_in": "r²SCAN", "starting_structure": "a calculated one from the Alexandria database"}, "values": {"mean_charges_e": {"Cr": 1.53, "Pa": 2.85, "O": -1.29}, "mean_basin_volumes_Å3": {"Cr": 10.8, "Pa": 15.6, "O": 12.3}}, "ground_state": {"method": "r²SCAN", "program": "our DFT code", "energy_above_hull_meV_per_atom": 34, "magnetic_order": "ferromagnetic", "kind_of_order_is_decided_in_this_method": false}, "notes_on_the_results": {"notes": ["The remaining notes are on the crystal's structure and ground state.", "The crystal's relaxation began in space group I4/m with 15 atoms in the primitive cell, and didn't keep that symmetry.", "The ground state's moments on protactinium are the spins alone, without the orbital moments that spin–orbit coupling brings. The real moments on protactinium, and their order, may be quite different, or they may vanish.", "The ground state's Fermi level lies about 0.4 eV above a gap of about 0.5 eV, with 2 electrons between them for every 15 atoms. r²SCAN puts the filled 5f levels of protactinium too high and the empty ones too low, which can close a gap, and then makes its magnetic order unreliable.", "Spin–orbit coupling takes the ground state's density of states at the Fermi level from 0.34 to 0.64 per eV per atom. So large a change may come from a sharp peak, and is then unreliable."]}, "run_times": {"this_property": ["Our DFT code, r²SCAN single point with Bader charges (30 atoms, 324 k-points, spin-polarised): 4.3 min on 16 vCPUs (AMD EPYC)."]}}